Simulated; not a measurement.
{"property": "XPS core-level shifts at a defect", "host": "bixbyite Sc₂O₃", "formula": "Sc2O3", "space_group": "Ia-3", "defect": "a vacancy of O next to an interstitial H", "symbol": "v_O–H_i(-1)", "charge": -1, "series": ["Core-level shifts of the host's atoms around an interstitial guest next to a vacancy of O in bixbyite Sc₂O₃"], "method": "Every value is calculated by DFT, and not measured, in the plane-wave PAW program VASP 6.6.1. The cell has 160 sites, on a lattice from r²SCAN in our DFT code, with one mean-value k-point, a cutoff of 410 eV and the PAW files H, O and Sc_sv. The start is the lowest state of this charge in an earlier search of many sites, shapes and spins, in r²SCAN and HSE06. Its relaxation is in the meta-GGA r²SCAN, as a closed shell. That state's bonds, charges and core levels are used to choose at most three atoms, within 5.5 Å of the defect. On that structure, r²SCAN, the screened hybrid HSE06 and the GGA PBEsol give each one's binding energy as the difference of two total energies (ΔSCF), without and with a whole core hole. Its electron leaves the cell, the valence electrons relax, and the atoms and the other core electrons are held. The hole has no spin, and there is no spin–orbit coupling. Such an energy holds a constant of the PAW file, so only its shift is given, from a reference in the same supercell. Our own code aligns each cell with the perfect one by its far atoms' core levels, and takes out the potential of a charged defect's images, as Kumagai and Oba's point charges (Phys. Rev. B 89, 195205) in the crystal's calculated static permittivity. Bader charges are from critic2, with the smooth valence density summed in the whole density's basins, so they can differ from all-electron ones. The warm-ups start from neutral atoms' density, which in a charged cell draws a harmless warning from VASP's mixer (BRMIX).", "definitions": "A positive shift is to a higher binding energy. It's that between two peaks of one sample, with one Fermi level, in the limit of few defects. A defect that moves the Fermi level also moves all the peaks together, which isn't counted. A charged defect's own potential is counted, with no screening by free carriers or by a nearby defect of the other sign. The initial-state part is from the Kohn–Sham core level in the ground state, and the screening part is the rest, which is negative where the electrons screen the hole better than at the reference. The final state is the one that an SCF with a closed shell reached, and there are no satellites, widths or intensities. Few atoms lie beside a dilute defect, so a shift doesn't show that its peak could be seen. A small v is a vacancy.", "lab_check": "This method missed its lab check, whose mark was a mean miss of 25%. On 36 shifts of a host's atom with one or two known bonds changed, r²SCAN's mean miss was 0.63 eV, or 56% of the measured shifts' mean size (59% in HSE06 and 52% in PBEsol). Of the 34 that were measured at 0.3 eV or more, it gave 33 the right sign and 1 almost no shift, but it gave the smaller shift of Si–H in silicon the wrong sign. All are lines of O, C, Si, Ge or As, so no metal's line was checked, and none was measured at a lone defect in a bulk crystal. They are of the same bond at a surface, at an interface or in a film, where its strain, screening and charge differ. Our shift was too large in 13 of the 14 where our defect was charged (mostly O–H), and too small in 15 of the 22 where it was neutral. On 6 shifts between two forms of a guest, mostly in heavily doped or implanted samples, r²SCAN's mean miss was 2.55 eV (89%), with every sign right. Most of that miss is from two shifts in SiO₂ between forms of opposite charge, which it made about 2.5 times too large.", "known_error": "In our tests in r²SCAN, a cell about twice as large moved 35 shifts at 16 charged defects by a mean 0.02 eV (1.5% of their mean size) and at most 0.08, and 12 shifts at 6 neutral ones by a mean 0.04 eV (6%) and at most 0.15, at a deep defect in silicon. A cutoff of 600 eV with harder PAW files for the light elements moved 20 shifts by a mean 0.01 eV (0.7%). Like atoms' core levels in the perfect cells differ by up to 0.04 eV, and mostly by under 0.01, so a shift of under 0.1 eV means little. Searching 61 defects again, with three times the random moves, found a lower state at 7 of their 183 stable charges (4%).", "notes": ["In r²SCAN 0.19 electrons lie in Bader basins with no nucleus, in the vacancy or in bonds, and no atom's charge counts them.", "H has no core level."], "lines": [{"line": "Sc 2p", "atom": "Sc2", "which": "the Sc whose bonds the defect changes most, or one of several such, which is on or near a site of its own, 2.0 Å from the nearest part of the defect", "neighbours_in_r²SCAN": "1 H at 1.99 Å and 5 O at 2.08 to 2.26 Å", "Bader_charge_in_r²SCAN_e": 1.86, "against": "the line of Sc on the same kind of site in the perfect crystal", "shift_eV": {"r²SCAN": -1.64, "HSE06": -1.97, "PBEsol": -1.45}, "shift_from_the_mean_line_of_all_its_sites_eV": {"r²SCAN": -1.66, "HSE06": -2.0, "PBEsol": -1.47}, "agreement_between_methods": "The three methods agree on the sign. They span 0.52 eV, or 31% of their mean size.", "parts_in_r²SCAN_eV": {"initial_state": -0.55, "screening": -1.09}, "alignment_and_images_included_in_r²SCAN_eV": -0.21, "reference_sites_in_r²SCAN": [{"share": 0.25, "neighbours": "6 O at 2.12 Å", "Bader_charge_e": 2.08, "shift_from_the_mean_eV": 0.07}, {"is_this_atom's": true, "share": 0.75, "neighbours": "6 O at 2.08 to 2.16 Å", "Bader_charge_e": 2.07, "shift_from_the_mean_eV": -0.02}]}, {"line": "O 1s", "atom": "O8", "which": "of the O at and around the defect, the one with the largest initial-state shift, which is on or near a site of its own, 2.3 Å from the nearest part of the defect", "neighbours_in_r²SCAN": "4 Sc at 2.02 to 2.12 Å", "Bader_charge_in_r²SCAN_e": -1.36, "against": "the line of O in the perfect crystal", "shift_eV": {"r²SCAN": -0.43, "HSE06": -0.45, "PBEsol": -0.38}, "agreement_between_methods": "The three methods agree on the sign. They span 0.07 eV, or 17% of their mean size.", "parts_in_r²SCAN_eV": {"initial_state": -0.39, "screening": -0.04}, "alignment_and_images_included_in_r²SCAN_eV": -0.21, "reference_sites_in_r²SCAN": [{"neighbours": "4 Sc at 2.08 to 2.16 Å", "Bader_charge_e": -1.38}]}, {"line": "Sc 2p", "atom": "Sc3", "which": "of the Sc at and around the defect, the one with the largest initial-state shift, which is on or near a site of its own, 2.0 Å from the nearest part of the defect", "neighbours_in_r²SCAN": "1 H at 2.01 Å and 5 O at 2.08 to 2.23 Å", "Bader_charge_in_r²SCAN_e": 1.87, "against": "the line of Sc on the same kind of site in the perfect crystal", "shift_eV": {"r²SCAN": -1.86, "HSE06": -2.19, "PBEsol": -1.69}, "shift_from_the_mean_line_of_all_its_sites_eV": {"r²SCAN": -1.89, "HSE06": -2.22, "PBEsol": -1.71}, "agreement_between_methods": "The three methods agree on the sign. They span 0.50 eV, or 26% of their mean size.", "parts_in_r²SCAN_eV": {"initial_state": -0.75, "screening": -1.11}, "alignment_and_images_included_in_r²SCAN_eV": -0.21, "reference_sites_in_r²SCAN": [{"share": 0.25, "neighbours": "6 O at 2.12 Å", "Bader_charge_e": 2.08, "shift_from_the_mean_eV": 0.07}, {"is_this_atom's": true, "share": 0.75, "neighbours": "6 O at 2.08 to 2.16 Å", "Bader_charge_e": 2.07, "shift_from_the_mean_eV": -0.02}]}], "structure_in_r²SCAN": {"shape": "One H lies between the sites, with 3 Sc at 1.99 to 2.20 Å and 2 O at 2.34 Å. A 4-fold site of O is empty, 1.93 Å from the H.", "largest_force_eV_per_Å": 0.03, "triplet_above_the_closed_shell_at_this_structure_and_k_point_eV": 0.85, "nearest_and_most_shifted_atoms": {"columns": "atom, x, y and z (Å from the defect's middle), Bader charge (e), and initial-state shift (eV; O 1s and Sc 2p) from its own site in the perfect crystal, or for one of the defect's own atoms from its reference", "rows": ["H1 0.923 0.095 -0.262 -0.65 –", "Sc2 0.207 1.346 1.104 +1.86 -0.55", "Sc3 -0.140 -1.316 -1.217 +1.87 -0.75", "Sc4 -2.323 -1.386 1.219 +1.65 -0.51", "Sc5 -2.338 1.072 -0.912 +1.87 -0.56", "Sc6 2.473 0.987 -1.544 +2.06 -0.21", "O7 1.744 2.276 -0.093 -1.35 -0.39", "O8 1.311 -0.526 -2.480 -1.36 -0.39", "O9 1.205 -0.098 2.210 -1.38 -0.21", "O10 1.322 -2.396 -0.208 -1.38 -0.24", "Sc11 2.532 -1.330 1.141 +2.08 -0.10", "O12 3.581 0.014 -0.085 -1.38 -0.21", "O13 -1.002 2.529 -0.205 -1.40 -0.12", "O14 -1.367 -2.723 -0.080 -1.40 -0.18", "O15 -1.358 0.016 -2.397 -1.40 -0.17", "O16 -3.592 -0.451 -0.182 -1.40 -0.13", "Sc17 2.602 3.561 1.220 +2.07 -0.37", "Sc18 2.624 -1.389 -3.756 +2.07 -0.38"]}, "primitive_cell_Å": ["4.9169 4.9169 4.9169", "4.9169 -4.9169 -4.9169", "-4.9169 4.9169 -4.9169"], "supercell_matrix": [[1, 2, 1], [-2, -1, -1], [-1, 0, 1]], "nearest_image_Å": 13.9}, "run_times": ["r²SCAN relaxation in VASP, with core levels and a triplet's single point (160 atoms): 1,092 s on 16 vCPUs (AMD EPYC).", "r²SCAN relaxation of the perfect cell in VASP, with core levels (160 atoms): 527 s on 16 vCPUs (AMD EPYC).", "r²SCAN single point in VASP, and its Bader charges in critic2, 2 runs (160 atoms): 238 to 380 s each on 16 vCPUs (AMD EPYC, Intel Xeon).", "r²SCAN single points without a core hole and with each, in VASP, from a semilocal warm-up, 3 runs (160 atoms): 602 to 2,841 s each on 16 vCPUs (AMD EPYC, Intel Xeon).", "HSE06 single point without a core hole, in VASP, from a semilocal warm-up, 2 runs (160 atoms): 1,832 to 2,609 s each on 16 vCPUs (AMD EPYC, Intel Xeon).", "HSE06 single point with a core hole, in VASP, from a semilocal warm-up, 6 runs (160 atoms): 1,462 to 2,953 s each on 16 vCPUs (AMD EPYC).", "PBEsol single points without a core hole and with each, in VASP, from a semilocal warm-up, 3 runs (160 atoms): 610 to 1,525 s each on 16 vCPUs (AMD EPYC).", "PBEsol single point without a core hole, in VASP, from a semilocal warm-up (160 atoms): 157 s on 16 vCPUs (AMD EPYC)."]}